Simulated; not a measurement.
{"material": "amorphous Si₇₃H₁₆B₁₁ at 2.262 g/cm³", "nominal_atomic_percent": {"B": 11.0, "H": 16.0, "Si": 73.0}, "how_its_cells_were_made": "Learned potentials (NEPs) cooled 6 melts of about 111 atoms (starting temperature 2200 to 2500 K) at 5.4 to 88 K/ps, at the stated density. Of several coolings of each, the amorphous one of lowest energy was annealed by the learned potential PET-MAD. The amorphous ones were 6 from NEP89. VASP, in r²SCAN+rVV10 without spin, then relaxed each glass's atoms at 0 K. Springs hindered gas molecules from forming while it was hot. The density is an input. So fast a quench leaves far more dangling bonds than a real film has, and the composition may really crystallise or unmix.", "cell": "Number 2 of 6. One cell's values scatter about the glass's.", "atoms_in_the_cell": {"B": 12, "H": 18, "Si": 81}, "structure": {"method": "A learned potential's quench, last relaxed in r²SCAN+rVV10 by our DFT code.", "cubic_cell_side_angstrom": 12.116, "positions_angstrom": {"B": [[9.43, 3.04, 5.46], [12.02, 3.97, 3.9], [11.37, 8.44, 1.04], [6.77, 9.16, 10.97], [3.26, 6.04, 8.59], [11.98, 4.31, 10.15], [2.03, 0.05, 6.14], [10.82, 3.21, 0.65], [0.27, 7.34, 0.15], [6.79, 8.68, 9.23], [11.4, 3.12, 11.15], [6.17, 3.99, 10.55]], "H": [[12.07, 5.45, 10.56], [0.84, 7.63, 11.26], [1.92, 11.41, 7.08], [4.91, 10.47, 10.01], [6.05, 4.91, 9.76], [8.64, 2.68, 10.72], [4.31, 6.33, 9.12], [0.4, 6.21, 0.55], [2.8, 6.47, 11.33], [9.78, 9.28, 7.08], [2.29, 6.5, 9.13], [7.5, 9.44, 8.57], [5.73, 8.48, 8.69], [1.1, 8.68, 9.8], [4.28, 7.63, 11.02], [7.51, 6.53, 11.56], [3.62, 8.39, 8.94], [9.74, 0.9, 10.64]], "Si": [[2.71, 10.85, 4.73], [7.42, 0.23, 9.15], [11.41, 7.28, 5.57], [4.98, 8.64, 11.87], [5.2, 3.05, 8.86], [11.16, 1.3, 10.33], [9.42, 11.66, 8.06], [5.13, 0.76, 8.24], [5.54, 5.24, 1.96], [4.38, 2.2, 4.36], [6.79, 5.39, 5.69], [8.71, 6.94, 3.72], [7.62, 8.16, 2.08], [3.11, 4.03, 8.66], [8.49, 4.73, 8.46], [10.22, 7.73, 9.59], [9.06, 11.53, 0.54], [7.73, 4.41, 2.13], [8.55, 4.51, 4.33], [10.77, 7.7, 2.84], [11.82, 6.88, 8.01], [0.21, 3.51, 1.98], [2.26, 1.56, 11.63], [7.99, 7.92, 11.95], [9.66, 1.59, 1.43], [3.42, 1.21, 2.53], [1.55, 6.8, 5.28], [1.3, 1.46, 1.66], [12.04, 4.5, 8.14], [0.49, 1.36, 6.37], [6.31, 0.93, 0.17], [7.07, 2.14, 10.46], [3.93, 11.07, 2.65], [11.1, 10.41, 0.58], [11.1, 9.33, 4.49], [6.14, 11.12, 3.49], [4.31, 1.99, 0.53], [1.36, 8.67, 1.57], [9.41, 10.97, 4.28], [2.88, 5.08, 11.83], [3.35, 6.74, 6.73], [3.58, 1.3, 6.4], [10.54, 0.69, 3.39], [12.04, 11.26, 10.75], [10.22, 7.09, 11.98], [6.43, 9.89, 5.58], [8.23, 4.26, 10.72], [3.16, 9.99, 0.6], [7.82, 1.86, 5.84], [4.12, 9.27, 5.77], [4.67, 5.92, 4.97], [10.89, 1.38, 8.02], [8.07, 7.09, 8.78], [0.05, 11.72, 2.22], [1.55, 4.49, 4.91], [9.59, 7.81, 7.05], [10.9, 10.04, 9.1], [2.26, 11.43, 10.97], [7.6, 7.68, 5.68], [9.54, 4.78, 0.51], [2.1, 7.01, 3.0], [8.13, 11.55, 6.16], [3.09, 9.37, 7.97], [4.95, 4.16, 0.0], [3.79, 4.28, 3.54], [4.2, 7.83, 3.8], [10.9, 5.63, 4.01], [6.51, 1.35, 3.95], [1.72, 3.55, 10.51], [6.8, 3.58, 7.24], [5.41, 7.6, 1.85], [8.08, 10.44, 2.41], [7.24, 11.11, 11.19], [3.85, 11.2, 9.25], [2.12, 4.92, 1.9], [10.12, 3.53, 7.29], [7.44, 2.07, 1.92], [11.19, 2.39, 4.77], [0.95, 10.03, 3.49], [1.7, 3.31, 6.91], [0.79, 8.94, 8.36]]}}, "density": {"method": "It's an input.", "g_per_cm3": 2.26}, "pressure": {"method": "The static pressure at that density, in r²SCAN+rVV10 by our DFT code.", "known_error": "It was within 1.5 GPa of VASP's in 19 films. It depends on the quench, and isn't a prediction of a deposited film's stress.", "gpa": 0.8}, "thermal_conductivity": {"method": "Calculated by the harmonic theory of Allen and Feldman, in r²SCAN+rVV10 without spin, by our plane-wave PAW DFT code. That relaxed the cell's atoms again at its volume, to 0.003 eV/Å, and found its force constants by perturbation theory, at 500 eV and the k-point (¼, ¼, ¼). They were interpolated to 4×4×4 wavevectors. The long-ranged forces of the Born charges are left out in this cell, where the filled and empty levels at that k-point, which may be a defect's, lie within 0.5 eV, and the levels there are smeared by 0.05 eV. A mode's diffusivity sums its couplings to the others by the heat flux, and we gave that sum's delta function a Gaussian's standard deviation of 1.1 meV, which is four spacings of the lower half of the modes. The modes have Bose–Einstein statistics, and the structure is frozen at every temperature. Anharmonicity, the long free paths of sound waves, any electrons' heat and a film's interfaces are left out.", "known_error": "It failed its check, and can read far too low. For 17 films of silicon nitride, silicon and carbon at room temperature, it gave a median 0.7 of the measured value, and 0.4 to 1.0 for eight in ten. It told them apart no better than one constant does. Hydrogenated silicon came out at a third of the measured value, and a bulk diamond-like carbon at under a tenth. Three carbon films read 0.8 to 1.5 at room temperature, and 0.4 to 0.9 at 100 K.", "cautions": ["Some of these results are doubtful; see the notes after them."], "at_300_k_w_per_m_k": 0.667, "along_x_y_and_z_at_300_k_w_per_m_k": [0.678, 0.697, 0.627], "by_temperature_w_per_m_k": {"100 K": 0.41, "150 K": 0.532, "200 K": 0.601, "250 K": 0.642, "300 K": 0.667, "400 K": 0.696, "500 K": 0.71, "600 K": 0.718}, "notes_on_the_results": {"cautions": ["In this cell, halving or doubling the Gaussian changes the value at 100 K by 12%."]}}, "run_times": ["r²SCAN+rVV10 relaxation, perturbation theory and Allen–Feldman sums in our DFT code (111 atoms): 1,321 s on 16 vCPUs (AMD EPYC)."]}